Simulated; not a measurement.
{"formula": "Sn4Se3S", "space_group": "Pmn2_1", "property": "refractive index and optical absorption", "method": {"name": "r²SCAN+rVV10 by independent particles, moved to HSE06's gap, without excitons, local fields, phonons or spin–orbit coupling", "program": "dft", "known_error": "In our tests on 54 crystals with direct gaps over 1.2 eV, it missed the refractive index measured below the gap by 3% on average, while Abbe numbers were about a quarter too high, and absorption near the edge was often only half the measured."}, "notes": ["Coordinates of k are in the reciprocal axes of the conventional cell."], "caution": "Some of these results are doubtful; see the notes after them.", "values": {"refractive_index_at_long_wavelengths": 4.93, "electronic_permittivity": 24.3, "refractive_index_at_589_nm": 5.11, "refractive_index_at_589_nm_by_polarisation": {"along a": 5.45, "along b": 4.64, "along c": 5.22}, "birefringence_at_long_wavelengths": 0.687, "birefringence_at_589_nm": 0.807, "abbe_number": null, "onset_of_direct_absorption_at_1_per_μm_eV": 0.65, "onset_above_band_gap_eV": 0.0, "onset_of_direct_absorption_at_10_per_μm_eV": 1.0, "direct_absorption_at_589_nm_per_μm": 58, "efficiency_of_an_ideal_solar_cell_0.5_μm_thick_by_direct_absorption_percent": 20.8}, "structure": {"cell": {"a": 11.904, "b": 6.055, "c": 6.002}, "sites": [["Sn", "2a", 0, 0.2354, 0], ["Sn", "2a", 0, 0.7714, 0.4816], ["Sn", "4b", 0.2455, 0.7644, 0.0001], ["Se", "2a", 0, 0.2334, 0.5262], ["Se", "4b", 0.2495, 0.7683, 0.5235], ["S", "2a", 0, 0.7989, 0.0332]], "relaxed_in": "r²SCAN+rVV10", "starting_structure": "a calculated one from the Alexandria database"}, "ground_state": {"method": "r²SCAN+rVV10", "program": "dft", "energy_above_hull_meV_per_atom": 56, "magnetic_order": "none"}, "notes_on_the_results": {"notes": ["Every transition is moved up by 0.15 eV, which makes the least direct gap 0.64 eV, as in HSE06. That is also its band gap.", "The transition across r²SCAN+rVV10's least direct gap, at a point near k = (0.17, 0.49, 0.43), is allowed: its Kane energy 2|p|²/m is 1.91 eV, as a mean over polarisations (3.4 along a, 0.05 along b and 2.3 along c).", "The polarisations' onsets lie close together: their spread, from where one reaches 1 per μm to where all do, is 0.05 eV.", "Up to 8 eV, the mean ε₂, smoothed by 0.1 eV, has peaks of 30 at 2.4 eV and 4.4 at 7.3 eV.", "Light of 589 nm lies above the direct gap, so the index there is the real part of a complex one, which we haven't tested and which can change fast with the wavelength. The mean index doesn't rise from 656 nm to 486, where it is 5.28 and 4.23, so it has no Abbe number.", "Sunlight (AM1.5G) offers 61.1 mA/cm² above the band gap of 0.64 eV, of which a film 500 nm thick on a mirror, with no reflection at its front, absorbs 60.8. With only the radiative loss of a perfect absorber with that gap, a film's efficiency would be 20.8%.", "Spin–orbit coupling, which is left out, narrows the least direct gap by 0.09 eV, and may move the onsets by as much.", "The onsets share the error of HSE06's gap. In our tests on 27 semiconductors to which it gave under 1 eV, HSE06 missed the measured gap by 0.2 eV on average.", "The remaining notes are on the crystal's structure and ground state.", "Another structure of this formula, one from OQMD in space group Pm, lies 53 meV per atom below the crystal.", "In r²SCAN+rVV10, a gap as narrow as this crystal's is often half the real one, or less."]}, "run_times": {"this_property": ["HSE06 single point with band energies (16 atoms, 75 k-points, bands at 8 k-points): 73 s on 32 vCPUs (Intel Xeon).", "r²SCAN+rVV10 single point with independent-particle optics (16 atoms, 72 k-points, 188 bands, k·p interpolation between the k-points): 4.8 min on 4 vCPUs (Intel Xeon).", "r²SCAN+rVV10 single point with independent-particle optics (16 atoms, 72 k-points, 1 k-point for the optics, 21 empty bands): 2.4 min on 4 vCPUs (Intel Xeon).", "Together these used 68 vCPU-minutes."]}}